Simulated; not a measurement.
{"formula": "Ta2Co2Rh", "space_group": "P4/mbm", "property": "orbital make-up of the electronic states", "method": {"name": "r²SCAN, with Löwdin's projections of the states", "program": "our DFT code", "known_error": "In our tests on 61 crystals, our DFT code and VASP agreed within 0.05 eV on a centre and 1 point on a share nine times in ten, but another choice of orbitals often changes a share by 10 to 60% of itself, and typically moves a centre by 0.1 eV, or by 0.3 for an early metal's d and 0.7 for a metal's p."}, "notes": ["Our DFT code projects the states on free atoms' orbitals, made orthogonal by Löwdin's method, and our own script averages over energy, so counts and shares are approximate.", "A shell's centre is the mean energy of the middle 80% of its filled states, over all its element's atoms, and its marks are the means around their 10% and 90% points. Its count includes its share of the bonds, so a formally empty shell has one too.", "Energies are from the Fermi level, and states are counted down to −12 eV, or −17 for Ta 5d. A shell may have gaps between its marks, so its centre is a mean and needn't be a level. Weight in a distant band can pull a mark far out, and the centre too.", "Densities of states are of both spins, and are converged to about 5%, except beside narrow peaks and in dips. Those at the Fermi level are averaged over about 0.1 eV, so beside a steep edge they take in its tail.", "The rest of the states lies in shells that aren't named, such as most elements' outer s, or in no orbital, as between the atoms. Most metals' empty p shells aren't projected on, so their neighbours' counts and shares take in part of that weight.", "These states are calculated without spin–orbit coupling, which would split Ta 5d.", "The remaining notes are on the crystal's structure and ground state.", "r²SCAN puts the magnetic metals Cr, Fe and Co too low in energy beside many of their compounds, so one that has been made can seem unstable, most of all where that element is among its competing phases.", "r²SCAN can give a metal moments that are too large, or that the real one lacks, and can choose the wrong order."], "structure": {"cell": {"a": 6.826, "c": 2.979}, "sites": [["Ta", "4g", 0.1737, 0.6737, 0], ["Co", "4h", 0.373, 0.873, 0.5], ["Rh", "2b", 0, 0, 0.5]], "relaxed_in": "r²SCAN", "starting_structure": "a calculated one from the Alexandria database"}, "values": {"filled_shells": {"Ta 5d": {"electrons_per_atom": 4.0, "centre_eV": -2.88, "lower_mark_eV": -4.9, "upper_mark_eV": -0.6}, "Co 3d": {"electrons_per_atom": 7.9, "centre_eV": -2.17, "lower_mark_eV": -4.1, "upper_mark_eV": -0.7}, "Rh 4d": {"electrons_per_atom": 8.2, "centre_eV": -2.56, "lower_mark_eV": -4.5, "upper_mark_eV": -0.8}}, "states_at_the_fermi_level_per_eV_per_atom": 0.74, "mean_states_per_eV_per_atom_in_ranges_from_the_fermi_level": {"−1.5 to 0 eV": 1.31, "−0.3 to 0 eV": 0.96, "0 to 0.3 eV": 0.51, "0 to 1.5 eV": 0.67}, "shares_at_the_fermi_level_percent": {"Co 3d": 40, "Ta 5d": 34, "Rh 4d": 13, "the rest": 13}, "states_at_the_fermi_level_per_eV_per_atom_of_its_element": {"Ta 5d": 0.63, "Co 3d": 0.73, "Rh 4d": 0.48}}, "ground_state": {"method": "r²SCAN", "program": "our DFT code", "energy_above_hull_meV_per_atom": 65, "magnetic_order": "antiferromagnetic"}, "notes_on_the_results": {"notes": ["Within 1.5 eV of the Fermi level the density of states, per eV and atom and averaged over about 0.1 eV, is highest (1.93) at −1.30 eV. Within 1.5 eV of the Fermi level it is lowest (0.29) at +0.55 eV."]}, "run_times": {"this_property": ["Our DFT code, r²SCAN single point with density of states (10 atoms, 300 k-points, 2,200-point k-mesh for the density of states, spin-polarised): 80 s on 16 vCPUs (AMD EPYC)."]}}